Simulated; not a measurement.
{"formula": "Ga2O3", "crystal": "β-Ga2O3", "space_group": "C2/m", "property": "how much a point defect lowers the lattice thermal conductivity", "of": {"defect": "Br on O's site", "site": "4i (0.1647, 0, 0.6094)", "charge": 1, "unpaired_electrons": 0, "guest's_distance_from_that_site_in_r²SCAN_Å": 0.42, "masses_amu": {"Br": 79.9, "O": 16.0}, "1e20_per_cm3_as_percent_of_the_atoms": 0.11}, "series": ["Defects on O's site in β-Ga2O3, at a charge of +1, as scatterers of heat", "Br on O's site in β-Ga2O3, at each charge, as a scatterer of heat", "Br on O's site in different crystals, at a charge of +1, as a scatterer of heat"], "method": {"programs": "VASP 6.6.1 for the forces, phono3py 4.13 for three-phonon scattering and the Boltzmann equation, FourPhonon 1.3 for four-phonon scattering, and our own scripts for the sum over the three lowest branches, isotope scattering (by Tamura's formula), relaxations, force constants and T-matrix", "steps": ["The defect's spin and starting structure were taken from a separate search of ours in VASP, among several structures. By that search's energies in r²SCAN, set against HSE06's band edges, this is its stable charge for Fermi levels from 0.46 to 4.17 eV above the valence-band top, in a gap of 4.2 eV.", "It was relaxed in r²SCAN in supercells of 90 and 160 sites, and from r²SCAN's structure in HSE06 and in PBEsol in 90, each at that method's own lattice constants, in a uniform background charge. Its distances and stretching constants are given for the large supercell in r²SCAN, and for the small one in the other two.", "In each of those, force constants were calculated for the guest and its first neighbours, and for any far-moved or spin-bearing atoms and their neighbours, by moves of ±0.02 Å, with symmetry used for equivalent atoms. In r²SCAN's small supercell that was done for the nearest 19 atoms, out to about the second neighbours, and every method takes the outer ones' part from there. HSE06 and PBEsol take the change from the small supercell to the large one from r²SCAN. Further out, to about 9 Å, the change in the force constants comes from the defect's strain and the pure crystal's third-order constants.", "Each phonon's rate of scattering is the T-matrix's, which holds to all orders for one defect in an endless crystal (after Mingo and others, 2010). It's averaged over the defect's orientations, multiplied by the concentration, and added to the phonon's other rates. A rate that is given for a frequency is a weighted mean over the phonons within about 12% of it, each scaled to it as the fourth power (or within about 20% and as the square, for the pure crystal's). So near a sharp resonance it can be far from the rate at that very frequency. Mass and bonds interfere, so their separate parts don't add up to the whole. A resonance here is a frequency at which one scattering channel's phase shift rises through an odd multiple of π/2, where that channel scatters as strongly as it can. It may be sharp or very broad, and is counted only if the shift goes on by at least 0.1π before it falls back. The shifts are found with the crystal's spectrum smoothed over about 0.2% of its highest frequency, so a resonance that needs a sharper feature of that spectrum, such as a flat band's edge, isn't counted. In 200 tests on coarser grids of frequencies and wavevectors, 96% gave the same result within 3%. In the others the lowest resonance moved by up to 60%, or was found on only one grid.", "The pure crystal was relaxed in each method, at 0 K and with no thermal expansion. HSE06's was relaxed in r²SCAN with the hybrid's change in the forces and stress added, as found in a supercell of 90 atoms.", "Its harmonic force constants come from moving each atom by ±0.02 Å, in r²SCAN in a supercell of 160 atoms. HSE06's and PBEsol's are those, plus the method's own difference from r²SCAN in 90 atoms. Each supercell has one k-point, away from Γ, and a cutoff of 420 eV. The dipoles' long-range part has VASP's Born charges in PBEsol, and the electronic permittivity in r²SCAN from our DFT code. It's multiplied by 1.05 in HSE06 and 0.91 in PBEsol, as fitted to their distant force constants.", "Its third- and fourth-order constants were fitted to the forces in small, randomly shaken supercells, in r²SCAN and in PBEsol. HSE06 has no fit of its own. It takes r²SCAN's, with the third order multiplied by 0.99, the ratio of the two methods' cubic forces in one shaken supercell.", "The conductivity is the lattice's alone, with three-phonon, four-phonon and natural isotope scattering, and is a mean over directions unless one is named. Relaxation times were summed over a mesh of 2,990 wavevectors, except in the three lowest branches, which our own script summed over 6,000 distinct ones that crowd towards Γ. There the three- and four-phonon rates are interpolated, with the three-phonon ones near Γ calculated on meshes two and four times as fine. For longer waves than were calculated, both are taken to fall as the square of the frequency. What the full solution of the Boltzmann equation adds to the relaxation times' result was taken from a mesh of 126 wavevectors, and the tunnelling between branches was added."], "known_error": "This method missed our pass mark against measurements at 300 K. For 11 impurities that give few free carriers, r²SCAN's added thermal resistivity is typically off by a factor of 1.6, either way, where the mark was 1.5. The worst three are off by 2.5 to 3, and the conductivity itself typically by 22%. Of 21 pairs of their samples that differ clearly, 15 are in the right order. A twelfth impurity gave no result. No oxide is in that check. It's much worse for dopants that give free carriers. For five in Si, 3C-SiC and GaN, the measured added resistivity is typically four times r²SCAN's, and can be far more, probably because the carriers' own scattering is left out. So these values aren't those of a crystal with that many free carriers. The change in the force constants is cut off beyond the nearest atoms, in every method alike. Against r²SCAN's own forces for a frozen sound wave, on ten dopants, that put the bonds' part of the scattering off by about 10% in the middle of the acoustic band, and by a typical factor of 1.5 (2.7 at worst) at the lowest frequencies tested, either way. Against published calculations of 12 defects, r²SCAN's added resistivity is within 40% for nine. For three shallow dopants it's about two to four times smaller than theirs, which we haven't explained."}, "results": {"r²SCAN": {"mean_conductivity_at_300_K_without_free_carriers_W_per_m_K": {"pure": 19.0, "1e17 per cm³": 19.0, "1e18 per cm³": 19.0, "1e19 per cm³": 18.5, "1e20 per cm³": 15.6, "1e21 per cm³": 9.08}, "defects_per_cm3_that_lower_it_by": {"a tenth": 4.5e+19, "half": 8.5e+20}, "with_1e20_defects_per_cm3": {"fall_at_300_K_percent": 18, "added_thermal_resistivity_at_300_K_m_K_per_kW": 12, "conductivity_at_300_K_with_part_of_the_scattering_W_per_m_K": {"the change of mass alone": 17.7, "the change of the bonds alone": 16.1}, "other_conductivities_W_per_m_K": {"along a, at 300 K": {"pure": 14.1, "with_defects": 11.9}, "along b, at 300 K": {"pure": 24.5, "with_defects": 19.2}, "across a and b, at 300 K": {"pure": 18.6, "with_defects": 15.6}, "at 200 K": {"pure": 32.5, "with_defects": 23.8}, "at 400 K": {"pure": 13.6, "with_defects": 11.7}, "at 600 K": {"pure": 8.71, "with_defects": 7.93}, "with boundaries that limit free paths to 20 nm, at 300 K": {"pure": 6.17, "with_defects": 5.25}, "with boundaries that limit free paths to 100 nm, at 300 K": {"pure": 10.2, "with_defects": 8.15}, "with boundaries that limit free paths to 1000 nm, at 300 K": {"pure": 15.0, "with_defects": 11.8}}, "below_which_half_of_the_heat_is_carried_by_relaxation_times_at_300_K": {"frequency_THz": {"pure": 2.3}, "free_path_nm": {"pure": 79}}, "mean_scattering_rates_of_phonons_at_300_K_per_ns": {"1 THz": {"by_the_defects": 0.42, "by_their_mass_alone": 0.07, "by_their_bonds_alone": 0.31, "in_the_pure_crystal": 16}, "1.5 THz": {"by_the_defects": 2.8, "by_their_mass_alone": 0.4, "by_their_bonds_alone": 2.0, "in_the_pure_crystal": 36}, "2 THz": {"by_the_defects": 19, "by_their_mass_alone": 1.7, "by_their_bonds_alone": 13, "in_the_pure_crystal": 63}, "3 THz": {"by_the_defects": 47, "by_their_mass_alone": 22, "by_their_bonds_alone": 58, "in_the_pure_crystal": 130}, "4 THz": {"by_the_defects": 95, "by_their_mass_alone": 27, "by_their_bonds_alone": 76, "in_the_pure_crystal": 210}, "6 THz": {"by_the_defects": 100, "by_their_mass_alone": 26, "by_their_bonds_alone": 84, "in_the_pure_crystal": 320}}}, "lowest_resonance": {"frequency_THz": 2.5}, "the_guest's_neighbours": [{"to": "1 Ga", "distance_Å": 2.41, "stretching_constant_eV_per_Å2": 5.2}, {"to": "2 Ga", "distance_Å": 2.45, "stretching_constant_eV_per_Å2": 4.5}], "O's_neighbours_in_the_pure_crystal": [{"to": "1 Ga", "distance_Å": 1.84, "stretching_constant_eV_per_Å2": 13.4}, {"to": "2 Ga", "distance_Å": 1.95, "stretching_constant_eV_per_Å2": 6.1}], "principal_stiffnesses_against_moving_that_atom_alone_eV_per_Å2": {"Br": [8.5, 10.2, 16.6], "O in the pure crystal": [6.2, 15.0, 27.0]}}, "HSE06": {"mean_conductivity_at_300_K_without_free_carriers_W_per_m_K": {"pure": 16.4, "1e17 per cm³": 16.4, "1e18 per cm³": 16.4, "1e19 per cm³": 16.1, "1e20 per cm³": 13.8, "1e21 per cm³": 8.3}, "defects_per_cm3_that_lower_it_by": {"a tenth": 5.4e+19, "half": "over 1e21"}, "with_1e20_defects_per_cm3": {"fall_at_300_K_percent": 16, "added_thermal_resistivity_at_300_K_m_K_per_kW": 12, "conductivity_at_300_K_with_part_of_the_scattering_W_per_m_K": {"the change of mass alone": 15.5, "the change of the bonds alone": 14.3}, "other_conductivities_W_per_m_K": {"along a, at 300 K": {"pure": 12.1, "with_defects": 10.5}, "along b, at 300 K": {"pure": 20.9, "with_defects": 16.9}, "across a and b, at 300 K": {"pure": 16.3, "with_defects": 14.0}, "at 200 K": {"pure": 27.7, "with_defects": 21.1}, "at 400 K": {"pure": 11.8, "with_defects": 10.4}, "at 600 K": {"pure": 7.61, "with_defects": 7.05}, "with boundaries that limit free paths to 20 nm, at 300 K": {"pure": 5.65, "with_defects": 4.88}, "with boundaries that limit free paths to 100 nm, at 300 K": {"pure": 9.04, "with_defects": 7.43}, "with boundaries that limit free paths to 1000 nm, at 300 K": {"pure": 13.1, "with_defects": 10.6}}, "below_which_half_of_the_heat_is_carried_by_relaxation_times_at_300_K": {"frequency_THz": {"pure": 2.2}, "free_path_nm": {"pure": 74}}, "mean_scattering_rates_of_phonons_at_300_K_per_ns": {"1 THz": {"by_the_defects": 0.5, "by_their_mass_alone": 0.069, "by_their_bonds_alone": 0.39, "in_the_pure_crystal": 21}, "1.5 THz": {"by_the_defects": 3.4, "by_their_mass_alone": 0.39, "by_their_bonds_alone": 2.6, "in_the_pure_crystal": 47}, "2 THz": {"by_the_defects": 22, "by_their_mass_alone": 1.7, "by_their_bonds_alone": 17, "in_the_pure_crystal": 82}, "3 THz": {"by_the_defects": 51, "by_their_mass_alone": 19, "by_their_bonds_alone": 66, "in_the_pure_crystal": 160}, "4 THz": {"by_the_defects": 100, "by_their_mass_alone": 27, "by_their_bonds_alone": 88, "in_the_pure_crystal": 280}, "6 THz": {"by_the_defects": 110, "by_their_mass_alone": 28, "by_their_bonds_alone": 86, "in_the_pure_crystal": 380}}}, "lowest_resonance": {"frequency_THz": 2.6}, "the_guest's_neighbours": [{"to": "1 Ga", "distance_Å": 2.39, "stretching_constant_eV_per_Å2": 5.6}, {"to": "2 Ga", "distance_Å": 2.44, "stretching_constant_eV_per_Å2": 4.7}], "O's_neighbours_in_the_pure_crystal": [{"to": "1 Ga", "distance_Å": 1.83, "stretching_constant_eV_per_Å2": 12.9}, {"to": "2 Ga", "distance_Å": 1.94, "stretching_constant_eV_per_Å2": 5.8}], "principal_stiffnesses_against_moving_that_atom_alone_eV_per_Å2": {"Br": [8.5, 10.1, 16.5], "O in the pure crystal": [6.4, 15.1, 26.9]}}, "PBEsol": {"mean_conductivity_at_300_K_without_free_carriers_W_per_m_K": {"pure": 17.2, "1e17 per cm³": 17.2, "1e18 per cm³": 17.2, "1e19 per cm³": 16.8, "1e20 per cm³": 14.1, "1e21 per cm³": 8.22}, "defects_per_cm3_that_lower_it_by": {"a tenth": 4.5e+19, "half": 8.6e+20}, "with_1e20_defects_per_cm3": {"fall_at_300_K_percent": 18, "added_thermal_resistivity_at_300_K_m_K_per_kW": 13, "conductivity_at_300_K_with_part_of_the_scattering_W_per_m_K": {"the change of mass alone": 16.0, "the change of the bonds alone": 14.6}, "other_conductivities_W_per_m_K": {"along a, at 300 K": {"pure": 12.5, "with_defects": 10.5}, "along b, at 300 K": {"pure": 22.4, "with_defects": 17.7}, "across a and b, at 300 K": {"pure": 16.8, "with_defects": 14.1}, "at 200 K": {"pure": 29.1, "with_defects": 21.4}, "at 400 K": {"pure": 12.3, "with_defects": 10.7}, "at 600 K": {"pure": 7.93, "with_defects": 7.23}, "with boundaries that limit free paths to 20 nm, at 300 K": {"pure": 5.83, "with_defects": 4.98}, "with boundaries that limit free paths to 100 nm, at 300 K": {"pure": 9.48, "with_defects": 7.63}, "with boundaries that limit free paths to 1000 nm, at 300 K": {"pure": 13.8, "with_defects": 10.9}}, "below_which_half_of_the_heat_is_carried_by_relaxation_times_at_300_K": {"frequency_THz": {"pure": 2.2}, "free_path_nm": {"pure": 72}}, "mean_scattering_rates_of_phonons_at_300_K_per_ns": {"1 THz": {"by_the_defects": 0.52, "by_their_mass_alone": 0.081, "by_their_bonds_alone": 0.39, "in_the_pure_crystal": 18}, "1.5 THz": {"by_the_defects": 3.7, "by_their_mass_alone": 0.47, "by_their_bonds_alone": 2.6, "in_the_pure_crystal": 40}, "2 THz": {"by_the_defects": 32, "by_their_mass_alone": 2.2, "by_their_bonds_alone": 19, "in_the_pure_crystal": 70}, "3 THz": {"by_the_defects": 54, "by_their_mass_alone": 33, "by_their_bonds_alone": 50, "in_the_pure_crystal": 140}, "4 THz": {"by_the_defects": 96, "by_their_mass_alone": 26, "by_their_bonds_alone": 78, "in_the_pure_crystal": 230}, "6 THz": {"by_the_defects": 100, "by_their_mass_alone": 26, "by_their_bonds_alone": 83, "in_the_pure_crystal": 350}}}, "lowest_resonance": {"frequency_THz": 2.3}, "the_guest's_neighbours": [{"to": "1 Ga", "distance_Å": 2.41, "stretching_constant_eV_per_Å2": 5.1}, {"to": "2 Ga", "distance_Å": 2.45, "stretching_constant_eV_per_Å2": 4.6}], "O's_neighbours_in_the_pure_crystal": [{"to": "1 Ga", "distance_Å": 1.84, "stretching_constant_eV_per_Å2": 12.4}, {"to": "2 Ga", "distance_Å": 1.95, "stretching_constant_eV_per_Å2": 5.7}], "principal_stiffnesses_against_moving_that_atom_alone_eV_per_Å2": {"Br": [8.0, 9.5, 15.3], "O in the pure crystal": [5.6, 13.9, 25.0]}}}, "agreement": "At 300 K, 1e20 of these defects per cm³ lower the mean conductivity by 18% in r²SCAN, 16% in HSE06 and 18% in PBEsol. So the methods agree closely on the added resistivity, whose largest value is 1.10 times the smallest. Beside that of the O that it replaces, the guest's mean stiffness is 27% lower in r²SCAN, 28% lower in HSE06 and 26% lower in PBEsol. In every method the change of the bonds alone scatters more than that of mass. The lowest resonance is at 2.5 THz in r²SCAN, 2.6 THz in HSE06 and 2.3 THz in PBEsol.", "structure": {"host": {"cell_in_Å": {"r²SCAN": {"a": 12.276, "b": 3.047, "c": 5.822, "β": 103.8}, "HSE06": {"a": 12.285, "b": 3.042, "c": 5.807, "β": 103.736}, "PBEsol": {"a": 12.273, "b": 3.049, "c": 5.811, "β": 103.733}}, "sites_in_r²SCAN": [["Ga", "4i", 0.0907, 0.0, 0.295], ["Ga", "4i", 0.3412, 0.0, 0.1853], ["O", "4i", 0.1647, 0.0, 0.6094], ["O", "4i", 0.1733, 0.0, 0.0629], ["O", "4i", 0.4963, 0.0, 0.7561]], "starting_structure": "a measured one from the Crystallography Open Database"}, "the_guest's_place_in_r²SCAN_as_fractions_of_the_cell": [0.186, 0.0, 0.561], "nearby_atoms_in_r²SCAN_in_Å_from_the_guest_with_x_along_a_and_y_in_the_plane_of_a_and_b": [["Br", 0.0, 0.0, 0.0], ["Ga", -1.07, 0.0, -2.16], ["Ga", -0.76, -1.68, 1.62], ["Ga", -0.76, 1.68, 1.62], ["O", 2.18, -1.54, -0.98], ["O", 2.18, 1.53, -0.98], ["O", 1.2, -1.56, 2.16], ["O", 1.2, 1.56, 2.16], ["O", -0.87, 0.0, 2.83], ["O", 0.57, 0.0, -2.95], ["O", -1.87, -1.58, -1.85], ["O", -1.87, 1.59, -1.85], ["Ga", 2.55, -1.54, 0.83], ["Ga", 2.55, 1.54, 0.83], ["O", -0.36, 3.07, 0.31], ["O", -0.36, -3.07, 0.31], ["O", -2.6, -1.53, 1.09], ["O", -2.6, 1.53, 1.09], ["Ga", 2.49, 0.0, -2.15]]}, "notes": {"on all the methods": ["These values are for this defect alone, spread at random, with no clusters or precipitates. The higher concentrations may be far more than the crystal can dissolve.", "A charged defect comes with free carriers or with other defects that balance its charge, and their own scattering is left out, as is any heat that carriers conduct. For a shallow dopant, the free carriers can scatter more than the dopant does.", "The charge's pull on the ions is included only within the supercell. In 16 tests in r²SCAN, carrying it on to 11 Å by Coulomb's law typically raised the added resistivity by about 10% (from −4 to +21%), so it's probably a little low here, unless other charges screen that pull. The rates at the lowest frequencies typically rose by half, and at most nearly threefold, while some others fell. In 56 more tests it moved the lowest resonance by over 10% in about a tenth, and at most by a factor of two.", "Spin–orbit coupling is left out.", "In r²SCAN, the added resistivity at 1e20 per cm³ changes by 3.4% without the finest mesh of wavevectors, by relaxation times, and by under 0.1% if the second neighbours' own force constants come from the strain alone.", "One of the pure crystal's shear moduli can be found from its long waves in two ways, which elasticity requires to agree. As speeds of sound, they differ by 8% in r²SCAN, probably from errors in the supercell's most distant force constants. ", "The pure crystal's own force constants and scattering rates were calculated once beforehand, in 1,291 core-hours, which the runs below leave out.", "VASP prints its BRMIX warning once in a charged cell's first, rough run, since that starts from neutral atoms' density. That one is harmless."]}, "run_times": ["r²SCAN relaxation in VASP, 2 runs (90 atoms): 405 to 1,697 s each on 16 vCPUs (Intel Xeon).", "r²SCAN force constants in VASP, 6 runs (90 atoms): 1,729 to 2,730 s each on 16 vCPUs (AMD EPYC, Intel Xeon).", "the change in the force constants, and the supercell's stability, 4 runs: 2 s each on 4 vCPUs (AMD EPYC).", "r²SCAN relaxation in VASP (160 atoms): 1,050 s on 32 vCPUs (Intel Xeon).", "r²SCAN force constants in VASP, 5 runs (160 atoms): 1,441 to 2,744 s each on 32 vCPUs (AMD EPYC, Intel Xeon).", "the T-matrix, and the Boltzmann equation in phono3py, 3 runs: 155 to 179 s each on 16 vCPUs (AMD EPYC).", "the scattering's phase shifts, for any resonances, 3 runs: 56 to 84 s each on 16 vCPUs (AMD EPYC, Intel Xeon).", "HSE06 relaxation in VASP, 2 runs (90 atoms): 583 to 2,093 s each on 32 vCPUs (Intel Xeon).", "HSE06 force constants in VASP, 5 runs (90 atoms): 2,715 to 3,749 s each on 32 vCPUs (AMD EPYC, Intel Xeon).", "PBEsol relaxation in VASP (90 atoms): 299 s on 16 vCPUs (AMD EPYC).", "PBEsol force constants in VASP (90 atoms): 2,078 s on 16 vCPUs (AMD EPYC)."]}